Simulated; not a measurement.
{"formula": "LiSrSeI", "space_group": "R-3m", "property": "band gap", "method": {"name": "HSE06, without phonons or spin–orbit coupling, but for the values that name the coupling", "program": "dft", "known_error": "In our tests on crystals other than halides to which it gave 4 to 6 eV, HSE06 missed 14 measured band gaps by 0.4 eV on average, nearly always too narrow, and 28 edges of absorption by as much, either way."}, "notes": ["The change that spin–orbit coupling makes to the gap is from HSE06 made self-consistent with it.", "Coordinates of k are in the reciprocal axes of the conventional cell."], "structure": {"cell": {"a": 4.442, "c": 43.124}, "sites": [["Li", "6c", 0, 0, 0.1864], ["Sr", "6c", 0, 0, 0.4189], ["Se", "6c", 0, 0, 0.1272], ["I", "6c", 0, 0, 0.2934]], "relaxed_in": "r²SCAN+rVV10", "starting_structure": "a calculated one from the Alexandria database"}, "values": {"band_gap_eV": 4.03, "gap_type": "indirect", "valence_top_at": "Γ", "conduction_bottom_at": "zone-boundary point k = (0, 0.5, 1)", "least_direct_gap_eV": 4.38, "least_direct_gap_at": "Γ", "band_gap_with_spin_orbit_eV": 3.76, "least_direct_gap_with_spin_orbit_eV": 4.11}, "ground_state": {"method": "r²SCAN+rVV10", "program": "dft", "energy_above_hull_meV_per_atom": 51, "band_gap_eV": 3.54, "band_gap_with_spin_orbit_eV": 3.29, "magnetic_order": "none"}, "run_times": {"this_property": ["HSE06 single point with band energies (8 atoms, 25 k-points, bands at 3 k-points): 22 s on 16 vCPUs (Intel Xeon).", "HSE06 single point (8 atoms, 16 k-points): 10 s on 16 vCPUs (Intel Xeon).", "HSE06+SOC single point (8 atoms, 16 k-points): 68 s on 16 vCPUs (Intel Xeon).", "Together these used 27 vCPU-minutes."]}}